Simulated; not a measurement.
{"what": "Modifying a surface, as before an etch: added I, on bare Ag(100)", "coverage": "12 I atoms in the cell, which is 9.0 per nm², or 3/4 for each (1×1) cell of the unreconstructed face", "series": "The coverage changes, through 1, 4, 8, 12 and 16 in the cell.", "method": "Plane-wave PAW DFT in our DFT code, with a smooth cutoff centred on 570 eV, a Γ-centred 3×3 mesh, a dipole correction, and Gaussian smearing of 0.2 eV, extrapolated to zero. Slabs and gases were relaxed in r²SCAN+rVV10. RPBE and rev-vdW-DF2 are single points on the r²SCAN+rVV10 structures and lattice, and of those only rev-vdW-DF2 has dispersion. The cell keeps the untreated lattice, so a modified layer can be strained. Energies have no zero-point, thermal or spin–orbit terms, and none is a barrier. Each slab's energy had a search for lower electronic states, spin-polarised ones included. Each gas is the lowest of a few shapes, in each functional's own lowest spin, which needn't be the measured ground state.", "starting_surface": "Ag₈₀, over 132.9 Å². The slab was cut from the bulk crystal, with 5 atomic layers. The lowest 2 are held at the bulk's places.", "search": "Basin hopping with short anneals, on the learned potentials PET-MAD-XS and PET-MAD-S (1.6), which have no spin, tried 17,965 structures, with the added atoms on the surface, in its bonds and beneath it. From the lowest, 200 more were tried on another learned potential. The lowest structures on like materials, at a lower coverage (repeated at other sites), at a neighbouring coverage (after a further search) and with other added elements were also tried here, first on a learned potential. The surface's own atoms could move, but none was added or lost. A structure didn't count if a molecule had come off, if two like added atoms had bonded, if one lay among the held atoms, or if it stood over 6 Å above the starting top. DFT calculated 20 of them and relaxed 8, with PET-MAD-S choosing the optimiser's steps. DFT ranked them without spin, apart from the few that had a search for lower states. The lowest in this cell needn't be the real surface's form, nor one that it can reach.", "known_errors": "This kind's check against measurements passed for structures, and missed for energies and levels. In r²SCAN+rVV10, 25 bond lengths of adatoms on metals, Si and Ge were off by a mean 1.3% (0.03 Å), and the commonest site was right in all 30 layers, though for I on Ni(100) the lowest structure was a rebuilt one, and not the measured overlayer. It overbound H, O, Cl and I on metals by a mean 12% of the bond to the free atom (0.41 eV in 14 cases, against a mark of 8%), and by 28% in the four with a halogen. On those 14, rev-vdW-DF2 erred by 12% and RPBE by 5%. They take the lowest calculated coverage, which can be below the measured one. In r²SCAN+rVV10, eight changes of a work function, ionisation energy or electron affinity were off by a mean 38% (0.51 eV, against a mark of 25%), and 11 of 12 measured signs were right. The largest error was 87% (2.6 eV), for O on diamond, where the search found a rebuilt layer that the real surface needn't have. Against nine measured enthalpies of reactions among main-group gases, the bare electronic energies were off by a mean 2% (0.16 eV) in r²SCAN+rVV10, 8% in RPBE, 5% in rev-vdW-DF2 and 2% in HSE06. Against four of tungsten's fluorides, which also lack spin–orbit coupling, r²SCAN+rVV10 overbound by a mean 7% (0.9 eV). Removal energies haven't been checked against measurements, and aren't etch rates. They can jump by several eV between coverages, with how well the hole heals. Of about 1,600 whose remaining atoms another calculation also reached, a fifth were over 10% lower with the rest in its lowest known form. RPBE's removal energies can be far below the others'. In one test each on Si, TiN and HfO₂, relaxing the slabs in RPBE at its own volume raised them by 1, 5 and 19% (up to 0.65 eV), which closed under a fifth of that difference. A second search, twice as hard and from another seed, ended over 0.05 eV a cell above or below the first in 3 of 78 plain overlayers, and in 33 of 76 rebuilt layers. Those 33 differed by a median 3% of the mean reaction energy (0.04 eV), and four by over 10%. On the same structures and one k-point, VASP differed from our DFT code by a mean 0.7% in both 173 reaction energies (0.01 eV) and 100 removal energies (0.03 eV). Lower structures can still have been missed. A rebuilt layer's shift of levels depends on the structure that its search ended in, which all the methods share. In 76 such layers a second search moved it by a mean 22% (0.24 eV) in r²SCAN+rVV10, and by up to 2 eV, with a change of sign. It moved 78 plain overlayers' shifts by a mean 4%, and seven of those by 0.05 to 0.5 eV.", "lowest_structure_in_r²SCAN+rVV10": "Back bonds broken in the cell: 32. Added atoms that lie beneath a neighbour: 3. Atoms other than H, N, O, S and halogens that lie over 1.2 Å from the starting places that they best match: 4 Ag (up to 7.4 Å; 4 lifted by over 1.5 Å, and at most 5.0). New bonds among the surface's own atoms: 4 Ag–Ag.", "reaction_energies_eV (negative is downhill)": [{"reaction": "1/2 I₂(g) → I(surface)", "mean_from_the_starting_surface": {"r²SCAN+rVV10": -1.37, "RPBE": -0.77, "rev-vdW-DF2": -1.16}, "methods_on_its_sign": "they agree", "mean_from_8_to_12_in_the_cell": {"r²SCAN+rVV10": -0.45, "RPBE": -0.48, "rev-vdW-DF2": -0.42}}, {"reaction": "I(g) → I(surface)", "mean_from_the_starting_surface": {"r²SCAN+rVV10": -2.42, "RPBE": -1.76, "rev-vdW-DF2": -2.27}, "methods_on_its_sign": "they agree"}, {"reaction": "HI(g) → I(surface) + 1/2 H₂(g)", "mean_from_the_starting_surface": {"r²SCAN+rVV10": -1.32, "RPBE": -0.73, "rev-vdW-DF2": -1.15}, "methods_on_its_sign": "they agree"}], "taking_off_an_atom": {"about": "The energy to take one atom of the surface into the gas, alone or with ligands from within 5 Å. PET-MAD-S ranked up to 12 unlike atoms that have enough within that reach, mostly with only their own and the nearest others, and DFT relaxed what the easiest of those left behind. That had no further search, so each value is an upper bound on its reaction's energy in this cell. A lone atom was taken from a modified site. Bonds and moves are net changes, since a like atom can drop into the hole. Only these products were tried.", "from_this_surface": [{"leaves_as": "AgI(g)", "its_unpaired_electrons_in_r²SCAN+rVV10": 0, "energy_eV": {"r²SCAN+rVV10": 2.35, "RPBE": 1.27, "rev-vdW-DF2": 2.05}, "methods_on_the_sign": "they agree", "bonds_cut": {"Ag–Ag": 2, "Ag–I": 2}, "net_bonds_gained_by_the_rest": {"Ag–I": 1, "Ag–Ag": -1}, "its_ligands": "It had 1 of its 1 ligand already.", "atoms_tried": 3, "largest_move_of_the_rest_Å": 1.69}, {"leaves_as": "Ag(g)", "its_unpaired_electrons_in_r²SCAN+rVV10": 1, "energy_eV": {"r²SCAN+rVV10": 3.79, "RPBE": 2.86, "rev-vdW-DF2": 3.29}, "methods_on_the_sign": "they agree", "bonds_cut": {"Ag–Ag": 2, "Ag–I": 2}, "net_bonds_gained_by_the_rest": {"Ag–Ag": -2}, "atoms_tried": 3, "largest_move_of_the_rest_Å": 1.5}], "from_the_starting_surface": [{"leaves_as": "Ag(g)", "its_unpaired_electrons_in_r²SCAN+rVV10": 1, "energy_eV": {"r²SCAN+rVV10": 3.69, "RPBE": 2.36, "rev-vdW-DF2": 3.23}, "methods_on_the_sign": "they agree", "bonds_cut": {"Ag–Ag": 8}, "atoms_tried": 1, "largest_move_of_the_rest_Å": 0.04}]}, "the_modified_layer": {"about": "All in r²SCAN+rVV10, as means over each group. For the surface's own atoms, two numbers are the values before and after the modification. Bonds are judged by distance. A back bond joins two of the starting surface's atoms, other than H and terminal groups, and counts as broken once it's 25% longer or another atom has gone into it. ICOHP (more negative for a stronger covalent bond, and not a bond energy) and the bond order ICOBI come from our DFT code's own, still provisional projection, and compare only between bonds of the same elements. Bader's charges are left out where their basins are in doubt. Löwdin's depend on the projection, and show only trends.", "added_atoms": [{"atoms": "5 I, bonded to 4 Ag", "height_over_those_Å": 1.5, "Bader_charge_e": -0.31, "Löwdin_charge_e": -0.37, "I–Ag": {"length_Å": 2.982, "range_Å": [2.88, 3.04], "ICOHP_eV": -0.78, "ICOBI": 0.15}}, {"atoms": "4 I, bonded to 2 Ag", "height_over_those_Å": 0.42, "Bader_charge_e": -0.3, "Löwdin_charge_e": -0.35, "I–Ag": {"length_Å": 2.67, "range_Å": [2.64, 2.72], "ICOHP_eV": -1.79, "ICOBI": 0.4}}, {"atoms": "3 I, bonded to 5 Ag, with at least one of those over 0.6 Å above it", "height_over_those_Å": 0.91, "Bader_charge_e": -0.32, "Löwdin_charge_e": -0.38, "I–Ag": {"length_Å": 3.036, "range_Å": [2.92, 3.33], "ICOHP_eV": -0.68, "ICOBI": 0.13}}], "lowest_and_highest_added_atom_over_the_starting_top_Å": [1.12, 5.27], "mean_distance_to_the_nearest_like_added_atom_Å": {"I": 4.05}, "the_surface's_atoms": [{"atoms": "4 Ag, bonded to 2 I of the added atoms", "rise_Å": -0.01, "Bader_charge_e": [-0.02, 0.15], "change_of_Löwdin_charge_e": 0.24, "back_bonds_an_atom": {"before": 8.0, "kept": 8.0}, "kept_back_bonds": {"to": "Ag", "length_Å": [2.87, 2.914], "ICOHP_eV": [-0.65, -0.56], "ICOBI": [0.105, 0.089]}}, {"atoms": "2 lifted Ag, bonded to 2 I of the added atoms", "rise_Å": 4.97, "Bader_charge_e": [-0.02, 0.28], "change_of_Löwdin_charge_e": 0.35, "back_bonds_an_atom": {"before": 8.0, "kept": 0.0, "broken": 8.0, "new": {"Ag": 2.0}}}, {"atoms": "8 Ag, bonded to 3 I of the added atoms", "rise_Å": 0.01, "Bader_charge_e": [-0.02, 0.21], "change_of_Löwdin_charge_e": 0.28, "back_bonds_an_atom": {"before": 8.0, "kept": 6.0, "broken": 2.0}, "kept_back_bonds": {"to": "Ag", "length_Å": [2.866, 2.912], "ICOHP_eV": [-0.62, -0.59], "ICOBI": [0.098, 0.096]}}, {"atoms": "1 lifted Ag, bonded to 3 I of the added atoms", "rise_Å": 4.23, "Bader_charge_e": [-0.02, 0.28], "change_of_Löwdin_charge_e": 0.38, "back_bonds_an_atom": {"before": 8.0, "kept": 0.0, "broken": 8.0, "new": {"Ag": 2.0}}}, {"atoms": "1 lifted Ag, bonded to 4 I of the added atoms", "rise_Å": 4.72, "Bader_charge_e": [-0.02, 0.29], "change_of_Löwdin_charge_e": 0.37, "back_bonds_an_atom": {"before": 8.0, "kept": 0.0, "broken": 8.0, "new": {"Ag": 2.0}}}], "broken_back_bonds_in_the_cell": 32}, "levels_eV": {"work_function_before_and_after": {"r²SCAN+rVV10": [4.28, 5.65], "RPBE": [4.05, 5.35], "rev-vdW-DF2": [4.53, 5.62]}, "its_change": {"r²SCAN+rVV10": 1.37, "RPBE": 1.3, "rev-vdW-DF2": 1.09}}, "other_structures": {"others_that_r²SCAN+rVV10_relaxed_to_within_0.01_to_0.2_eV_a_cell": 0}, "structure": {"about": "Relaxed in r²SCAN+rVV10, in Cartesian Å, and without its 48 deepest atoms.", "cell": [[11.53, 0.0, 0.0], [0.0, 11.53, 0.0], [0.0, 0.0, 28.0]], "added": ["I 7.93 11.39 15.40", "I 0.71 8.81 15.39", "I 0.76 2.83 15.15", "I 7.89 5.83 15.15", "I 11.52 5.79 12.21", "I 8.66 2.86 12.21", "I 5.72 0.03 12.14", "I 2.93 8.61 12.14", "I 10.09 10.09 11.44", "I 4.32 4.32 11.33", "I 1.43 1.41 11.25", "I 7.21 7.23 11.25"], "others": ["Ag 10.07 1.39 15.10", "Ag 10.11 7.27 15.09", "Ag 10.09 4.33 14.84", "Ag 10.08 10.09 14.36", "Ag 10.01 7.31 10.14", "Ag 10.17 1.34 10.14", "Ag 1.54 4.24 10.14", "Ag 7.11 4.41 10.14", "Ag 1.34 10.16 10.14", "Ag 7.31 10.02 10.14", "Ag 10.09 4.32 10.13", "Ag 4.23 1.55 10.12", "Ag 4.41 7.10 10.12", "Ag 7.21 1.44 10.11", "Ag 1.43 7.21 10.11", "Ag 4.32 10.09 10.10", "Ag 8.65 2.89 8.15", "Ag 11.53 5.76 8.15", "Ag 5.77 11.53 8.14", "Ag 2.88 8.65 8.14", "Ag 8.64 5.77 8.12", "Ag 0.01 2.88 8.12", "Ag 5.78 8.64 8.10", "Ag 2.87 0.01 8.10", "Ag 8.66 11.52 8.10", "Ag 11.52 8.66 8.10", "Ag 5.76 2.89 8.10", "Ag 2.89 5.75 8.10", "Ag 11.53 11.53 8.07", "Ag 8.65 8.65 8.07", "Ag 5.77 5.76 8.06", "Ag 2.88 2.89 8.06"]}, "run_times": ["r²SCAN+rVV10 relaxation of the starting surface in our DFT code, with other functionals' single points (80 atoms): 1,541 s on 16 vCPUs (AMD EPYC).", "r²SCAN+rVV10 relaxations of a gas in our DFT code, with other functionals' single points, 6 runs (1 to 2 atoms): 29 to 745 s each on 8 vCPUs (AMD EPYC).", "relaxations with the treatment undone, on the learned potential PET-MAD-S (1.6): 24 s on 32 vCPUs (AMD EPYC 9755).", "r²SCAN+rVV10 relaxations of the surfaces that products leave behind, in our DFT code, with other functionals' single points, 3 runs (79 to 91 atoms): 731 to 3,268 s each on 32 vCPUs (AMD EPYC, AMD EPYC 9755).", "basin hopping on the learned potentials PET-MAD-XS and PET-MAD-S (1.6), 3 runs (92 atoms): 1,239 to 1,659 s each on 16 vCPUs (AMD EPYC, Intel Xeon).", "random changes to structures, with no calculation: 7 s on 4 vCPUs (AMD EPYC).", "relaxations with a learned potential, and not DFT, 4 runs (92 atoms): 2 to 23 s each on one shared H100.", "r²SCAN+rVV10 relaxations of a coverage's candidates in our DFT code, with other functionals' single points (92 atoms): 6,356 s on 32 vCPUs (Intel Xeon 6975P-C)."]}